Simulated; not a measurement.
{"formula": "KFeSiO4", "space_group": "P6_3", "property": "Bader charges", "method": {"name": "r²SCAN+U (U = 2.5 eV on Fe), with Bader's analysis of the density", "program": "our DFT code", "known_error": "In our tests on over 100 crystals, our DFT code's and VASP's mean charges of an element differed by 0.01 e in the median, and by about 0.3 e at most, in perchlorates, where our DFT code's match a calculation with all the electrons."}, "notes": ["A Bader charge is not an oxidation state: in a salt it's usually smaller, and in an alloy it also counts how the atoms share the space.", "Our own script averages the atoms' charges, and gives any maximum of the density on a bond between two like atoms of a non-metal or metalloid to those atoms.", "The remaining notes are on the crystal's structure and ground state.", "In our tests on oxides, the gap in r²SCAN with a U missed measured ones by 0.5 eV on average, and was about as often too wide as too narrow.", "r²SCAN+U can choose the wrong magnetic order, or give one to a crystal that really has none."], "structure": {"cell": {"a": 5.246, "c": 9.024}, "sites": [["K", "2a", 0, 0, 0], ["Fe", "2b", "1/3", "2/3", 0.1952], ["Si", "2b", "1/3", "2/3", 0.81], ["O", "2b", "1/3", "2/3", 0.9897], ["O", "6c", 0.0302, 0.6488, 0.7532]], "relaxed_in": "r²SCAN+U (U = 2.5 eV on Fe)", "starting_structure": "a calculated one from the Open Quantum Materials Database"}, "values": {"mean_charges_e": {"K": 0.88, "Fe": 1.89, "Si": 3.32, "O": -1.52}, "mean_basin_volumes_Å3": {"K": 20.2, "Fe": 9.8, "Si": 2.8, "O": 17.9}}, "ground_state": {"method": "r²SCAN+U", "program": "our DFT code", "energy_above_hull_meV_per_atom": 0, "magnetic_order": "antiferromagnetic"}, "notes_on_the_results": {"notes": ["The basins leave out 3% of the cell, where the density is under 0.001 electrons per bohr³."]}, "run_times": {"this_property": ["Our DFT code, r²SCAN+U single point with Bader charges (14 atoms, 196 k-points, spin-polarised): 23 s on 16 vCPUs (Intel Xeon)."]}}